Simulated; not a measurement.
{"formula": "InAlAs2", "space_group": "I-42d", "property": "surface energy and band edges", "of": {"face": "(1 0 1)", "termination": "half a plane of As, with In at 0.65 Å beneath it as cut"}, "method": {"name": "r²SCAN+rVV10 on a slab, with HSE06 for the band edges that are marked so", "program": "dft", "known_error": "In our tests on ten faces, ionisation energies were on average 0.4 eV off in HSE06 and 0.8 in r²SCAN, and up to 1.1 and 1.7 too low (MgO), and seven faces' affinities 0.3 and 0.4 eV off on average, and up to 0.9 and 1.2; the surface energy is untested."}, "notes": ["The cut leaves half of one plane on each side, and a face that ends in a whole plane can have very different values.", "The cut breaks 7.8 In–As (2.63 Å) and 2.6 Al–As (2.45 Å) bonds per nm², for the two new faces together.", "The slab is bare and stoichiometric. A learned potential (PET-OMat) chose its cut and starting positions, from which r²SCAN+rVV10 relaxed it, with its middle held. A reconstruction may have been missed.", "The remaining notes are on the crystal's structure and ground state.", "The gap in r²SCAN+rVV10 is typically 20 to 30% too narrow, by our tests."], "caution": "Some of these results are doubtful; see the notes after them.", "values": {"surface_energy_J_per_m2": 1.03, "ionisation_energy_eV": 5.12, "electron_affinity_eV": 3.78, "ionisation_energy_hse06_eV": 5.24, "electron_affinity_hse06_eV": 3.6, "gap_at_face_eV": 1.34, "tensile_surface_stress_averaged_over_directions_N_per_m": 1.7, "outer_atoms_move_out_from_slab_middle_A": {"As": -0.29}}, "structure": {"cell": {"a": 5.871, "c": 11.689}, "sites": [["In", "4a", 0, 0, 0], ["Al", "4b", 0, 0, 0.5], ["As", "8d", 0.2761, 0.25, 0.125]], "relaxed_in": "r²SCAN+rVV10", "starting_structure": "a calculated one from the Alexandria database", "slab": {"atoms": 64, "thickness_A": 21.0, "surface_cell": {"a": 5.87, "b": 13.08, "gamma": 90.0}}}, "ground_state": {"method": "r²SCAN+rVV10", "program": "dft", "energy_above_hull_meV_per_atom": 0, "magnetic_order": "none"}, "notes_on_the_results": {"notes": ["Relaxing forms new As–As bonds of 2.57 Å.", "It moves In atoms by up to 1.3 Å, so the values are of a face that has rearranged, and may no longer end as it was cut.", "The remaining notes are on the crystal's structure and ground state.", "An estimate puts this formula's other structure higher. It rests on a stored DFT result in the DFT code's r²SCAN, shifted by a fit to the scale of the DFT code's r²SCAN+rVV10. Only the shift depends on a structure that a learned potential relaxed."]}, "run_times": {"this_property": ["The learned potential PET-OMat, first guess at the structure, which DFT may not use (8 atoms): 9 s on 4 vCPUs (AMD EPYC).", "The learned potential PET-OMat, screening and relaxations of candidate slabs, 4 runs (at most 128 atoms): from 40 s (1 face) to 3.0 min (13 faces) on 16 vCPUs, summing to 5.3 min.", "r²SCAN+rVV10 relaxation in a fixed cell, 6 runs (cell with vacuum): from 29 s (24 atoms, 9 k-points, 5 steps) to 96 s (64 atoms, 4 k-points, 14 steps) on 16 vCPUs (AMD EPYC), summing to 5.5 min.", "r²SCAN+rVV10 single point, 5 runs: from 7 s (8 atoms, 54 k-points) to 34 s (24 atoms, 9 k-points, cell with vacuum) on 4 vCPUs (AMD EPYC), summing to 96 s.", "r²SCAN+rVV10 single point, 10 runs: from 17 s (40 atoms, 9 k-points, cell with vacuum) to 2.3 min (64 atoms, 49 k-points, cell with vacuum) on 16 vCPUs (AMD EPYC), summing to 7.8 min.", "r²SCAN+rVV10 single point with band energies, 3 runs (cell with vacuum): from 45 s (40 atoms, 9 k-points, bands at 20 k-points) to 2.6 min (64 atoms, 8 k-points, bands at 18 k-points) on 16 vCPUs (AMD EPYC), summing to 5.5 min.", "r²SCAN+rVV10 single point with band energies, 2 runs (8 atoms, bands at 1 k-point): 6 s (32 k-points) and 7 s (75 k-points) on 4 vCPUs (AMD EPYC).", "HSE06 single point with band energies (8 atoms, 75 k-points, bands at 3 k-points): 21 s on 16 vCPUs (AMD EPYC).", "HSE06 single point, 3 runs (cell with vacuum): from 3.8 min (24 atoms, 4 k-points) to 37 min (48 atoms, 3 k-points) on 16 vCPUs (AMD EPYC), summing to 73 min.", "Together these used 26 vCPU-hours.", "These runs were for 3 cuts of its faces together."]}}